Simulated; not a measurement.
{"formula": "BaSr2AlO4F", "space_group": "I4/mcm", "property": "point defect", "of": {"defect": "Mg on Al's site"}, "method": {"name": "HSE06 supercell at one k-point, with the atoms held where r²SCAN left them after a search in PBEsol, and corrected for its size", "program": "VASP 6.6.1, with our DFT code for the band gap and the permittivities, and pydefect 0.10.1 for the correction", "known_error": "Only two deep acceptors' levels were checked, which were 0.06 and 0.13 eV deeper than measured; it binds localised holes less deeply than our study in r²SCAN, by up to 2 eV in the widest gaps."}, "notes": ["Charges from +1 to −1 were calculated, in a supercell of 72 atoms whose images lie 9.8 Å apart. There, at one mean-value k-point, away from Γ, VASP relaxed seven defect structures with PBEsol, and then, with r²SCAN, the best at each charge that the defect held. A relaxation stops, often at its first step in the second functional, once it is predicted to gain under 4 meV more in the first or 8 meV in the second, and that gain is counted. One that runs out of steps may have up to 50 meV left. The size correction (after Kumagai and Oba) uses a static permittivity of 12.2 to 13.9 by axis.", "The remaining notes are on the crystal's structure and ground state.", "The gap in r²SCAN is typically 20 to 30% too narrow, by our tests."], "caution": "Some of these results are doubtful; see the notes after them.", "values": {"stable_charges": null, "transition_levels": null}, "structure": {"cell": {"a": 6.901, "c": 11.206}, "sites": [["Ba", "4a", 0, 0, 0.25], ["Sr", "8h", 0.1688, 0.6688, 0], ["Al", "4b", 0, 0.5, 0.25], ["O", "16l", 0.1385, 0.6385, 0.3535], ["F", "4c", 0, 0, 0]], "relaxed_in": "r²SCAN", "starting_structure": "a calculated one from the Materials Cloud three-dimensional crystals database, as copied in the data set Massive Atomic Diversity"}, "ground_state": {"method": "r²SCAN", "program": "our DFT code", "energy_above_hull_meV_per_atom": 0, "magnetic_order": "none"}, "notes_on_the_results": {"notes": ["VASP then ran HSE06 on three of the defect's structures and on the perfect cell, with the atoms held. Those are the states that were stable in r²SCAN or might become so, and the hybrid hasn't tested any other charge. The valence-band top is the perfect cell's highest level, moved by r²SCAN's step from its k-point to the true top, and the gap of 6.1 eV is HSE06's by our DFT code.", "Its levels in HSE06 aren't settled, since not every run finished soundly.", "Counting from the valence-band top, the study from r²SCAN's energies, in the same gap, has (0/−1) at 1.34 eV. That study's energy at a charge of 0 isn't plain r²SCAN's, whose self-interaction tends to spread a carrier. The trapped hole's energy is taken from its orbital, as calculated in the same structure without that carrier.", "These further numbers aren't settled. By HSE06's own states, at 0 and −1, (0/−1) lies 0.84 eV above the valence-band top."]}, "run_times": {"this_property": ["Our DFT code, r²SCAN single point (18 atoms, 32 k-points): 8 s on 4 vCPUs (AMD EPYC).", "Our DFT code, HSE06 single point with band energies (18 atoms, 3×3×3 k-mesh, bands at 2 k-points): 40 s on 16 vCPUs (AMD EPYC).", "Our DFT code, r²SCAN single point with band energies (18 atoms, 75 k-points, bands at 4 k-points): 9 s on 4 vCPUs (AMD EPYC).", "Our DFT code, r²SCAN DFPT Γ-point phonons, permittivity and Born charges with their ground state (18 atoms, 32 k-points, further k-points of its own for the field's response): 32 s on 16 vCPUs (AMD EPYC).", "pydefect, finite-size charge corrections, 13 runs: 2 to 3 s each on 4 vCPUs, summing to 35 s.", "Its runs, timed or not, include those on the perfect crystal, and the semilocal search for the defect's structures."]}}